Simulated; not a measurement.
{"subject": "A step of wet etching: the Si–O bond of SiF₃–OSi(OH)₃, attacked in water by OH⁻, with 4 further water molecules", "context": "The cluster is a free molecule that stands for one site of SiO₂, with no lattice to hold it. The etchant is met in TMAH, KOH and ammonia baths. Clusters and etchants are crossed systematically, so this needn't be a workable etch, and one step's rate isn't a film's etch rate.", "cluster_smiles": "O[Si](O)(O)[O:2][Si:1](F)(F)F", "etchant_smiles": "[OH-:3]", "numbered_atoms": "1 is the centre, 2 leaves it, and 3 or an atom like it attacks. Protons on N, O, S and halogens are free to move, so the names are of the starting forms.", "total_charge": -1, "method": {"search": "A learned potential (OrbMol-v2), with a correction for the solvent that we fitted to DFT, searched at random for the complexes, intermediates and saddles, with protons passing directly or by way of the other molecules. It kept only paths on which the named etchant breaks the named bond, though a water may bind the centre too, and which leave the cluster's other bonds whole. So an attack by another of the molecules, on another bond or on a capping group may be faster. Most of that search ran on a quicker network that we taught to copy the potential, which then refined the lowest. All structures are closed shells, so no path by way of radicals, or of the solid's own electrons and holes, was searched.", "structures_and_vibrations": "B3LYP-D4 in PySCF, in a C-PCM continuum of water with SMD's radii (but at least 2 Å for metals), then converged the lowest candidates, followed each saddle downhill to both its ends by relaxations in short steps, and gave the vibrations, by differences of its forces. Its basis is def2-SVP on H to F, and def2-TZVP on heavier atoms without the main groups' f functions, with diffuse functions on N, chalcogens and halogens. Every structure, vibration and energy here is from DFT or beyond. ", "energies": "Final energies are single points by PySCF, in the def2-TZVPD basis with density fitting, in SMD's continuum of water at 25 °C, with SMD18's radii for Br and I and at least 2 Å for each metal. Elements past Kr have def2's scalar-relativistic core potentials, and there is no other relativity, no spin–orbit coupling and no counterpoise correction. The second continuum is C-PCM, with 1.2 times the van der Waals radii (1.32 Å for H, and at least 2.4 Å for metals) and no surface tensions. The values in a vacuum are on the same structures. There most ions with two or more negative charges don't bind their last electrons, which only the basis holds in. CCSD(T) is a composite estimate of its basis limit in a vacuum, with ωB97M-V's solvation energy added: Hartree–Fock in quadruple zeta, MP2's correlation extrapolated from triple and quadruple zeta (both by PySCF), and Psi4's DLPNO-CCSD(T) less its local MP2 in triple zeta, with its normal cut-offs, but for a tight one on pairs and looser ones on triples. The bases are jun-cc-pV(n+d)Z for H, B to F and Al to Cl, cc-pwCVnZ for the d block, and aug-cc-pwCVnZ less its highest diffuse shell for the heavier p block, with core potentials from Cu on. The d block's outer cores and the heavier p block's d shells are correlated, and other cores are frozen. On 14 small reactions of ours, the local approximation was 0.014 eV (0.6% of their mean size) from canonical CCSD(T) on average, and at most 0.04 eV (3%), and bound every complex a little too weakly.", "charges_and_bond_orders": "Charges, Wiberg's bond orders (both in intrinsic atomic orbitals) and frontier levels are ωB97M-V's in SMD. Atoms are numbered by their lines in that point's own structure, and angles are in degrees.", "free_energies": "A free energy adds to each method's energy the zero-point and thermal terms of a rigid rotor and harmonic oscillator, with Grimme's free-rotor entropy for soft modes, at 1 mol/L. Each state is the lowest arrangement that was found for it, with no symmetry number or entropy of conformers, so values are for one bond. Changes of conformer and of hydrogen bonds, the moves of protons away from an intermediate's centre or within the reactants' and products' complexes, and a metal's uptake of water are all taken to be fast.", "barriers_and_rates": "The barrier is the largest rise in free energy along the path, from the separate reactants, their complex, or any intermediate that is reached before that rise's top. B3LYP-D4, with estimated thermal terms, judges which minima off the path are so reached. But where such a minimum seemed deep enough to raise the barrier, and its way in lay within about 30 kJ/mol of that top, ωB97M-V at 25 °C settles it for all methods. Every method's barrier is along the path that is lowest by ωB97M-V, which needn't be its own lowest. Rates are Eyring's, with no tunnelling or recrossing. The continuum is that of pure water at 25 °C at every temperature, which is a rough stand-in for a hot or concentrated bath, and its own entropy is counted in the energy. Bringing molecules together costs a gas's entropy here, so a barrier from the separate reactants probably grows too fast with temperature, by roughly 15 kJ/mol in 100 K, and these rates give no reliable activation energy."}, "known_errors": "These calculations missed their check against measurements, in every method. On 31 measured rates of molecules in water, ωB97M-V's barriers are 13 kJ/mol (17%) off on average, which is over a hundredfold in rate. It orders 49 of 53 clearly different pairs of molecules' rates rightly, but its differences are about as far off as the measured ones are large. Against 19 etch rates of Si, Ge and their compounds, each taken as one site's barrier, it's 27 kJ/mol (30%) off, and orders only 16 of 21 clear pairs rightly, so it doesn't predict selectivities. Its 22 activation energies are 30 kJ/mol (51%) too low on average. No molecule tested an oxidation, fluoride's attack on Si, or any bond of Si or Ge but Si–O, and nothing tested HfO₂, ZrO₂, a low-k film or any III–V compound but AlN. For Si–O bonds, ωB97M-V's barriers are 13 kJ/mol (19%) too high on average for four methylsiloxanes with H₃O⁺ and OH⁻, but 30 (30%) too low against six etch rates of silica. Water's own path also runs in such a bath, so a barrier above water's doesn't mean that this etchant slows the step. In our own tests, three new searches in place of the one, with an earlier and less thorough way of following them up, moved 102 barriers by 4 kJ/mol (6%) on average, 13 of them by over 10, and by at most 26. Converging and vibrating the structures again in a triple-zeta basis on every atom moved 21 smaller cases' barriers by 1.2 kJ/mol (1.4%) on average, and by at most 4. The forces leave out the grid's response. Adding it, on a finer grid, moved 34 structures' free energies by 0.3 kJ/mol on average (0.4% of a typical barrier), and by at most 3.", "separate_reactants": {"about": "The zero of every level is the cluster alone at 1 mol/L, and the etchant together with its waters at 1 mol/L, each in the continuum. The etchant's waters are arranged as in a further search, for forms with fewer hydrogen bonds, whose softer vibrations lower the free energy. ", "cluster": {"centre": "Si6", "centre's_charge": 2.16, "centre's_neighbours": [{"atoms": "Si6–O5", "group": "O(Si), which leaves", "length_ang": 1.58, "bond_order": 0.79, "charge": -1.03, "hydrogen_bonds_accepted": 0}, {"atoms": "Si6–F7", "group": "F", "length_ang": 1.584, "bond_order": 0.66, "charge": -0.57, "hydrogen_bonds_accepted": 0, "angle_from_the_leaving_atom": 112}, {"atoms": "Si6–F8", "group": "F", "length_ang": 1.582, "bond_order": 0.67, "charge": -0.57, "hydrogen_bonds_accepted": 0, "angle_from_the_leaving_atom": 111}, {"atoms": "Si6–F9", "group": "F", "length_ang": 1.584, "bond_order": 0.66, "charge": -0.57, "hydrogen_bonds_accepted": 0, "angle_from_the_leaving_atom": 112}], "highest_filled_eV": -11.769, "lowest_empty_eV": 0.443, "imaginary_modes_counted_as_real_per_cm": ["36i"]}, "etchant_with_its_waters": {"molecules": "OH⁻ + 4 H₂O", "highest_filled_eV": -9.997}}, "mechanism": "associative: the centre takes a new group, and the bond breaks afterwards", "lowest_path_found": [{"point": "the reactants' complex", "molecules": "Si₂H₂O₄F₃⁻ + 5 H₂O", "free_energy_at_25_C_kJ_per_mol": {"ωB97M-V": -26.9, "PBE0-D3(BJ)": -29.7, "r²SCAN-D4": -31.8, "LC-ωPBE-D3(BJ)": -22.7, "ωB97M-V in C-PCM": -31.2}, "energy_without_thermal_terms_by_ωB97M-V_kJ_per_mol": -102.5, "centre": "Si6", "centre's_charge": 2.13, "centre's_neighbours": [{"atoms": "Si6–O5", "group": "O(Si), which leaves", "length_ang": 1.57, "bond_order": 0.84, "charge": -1.03, "hydrogen_bonds_accepted": 0}, {"atoms": "Si6–F7", "group": "F", "length_ang": 1.591, "bond_order": 0.65, "charge": -0.57, "hydrogen_bonds_accepted": 0, "angle_from_the_leaving_atom": 111}, {"atoms": "Si6–F8", "group": "F", "length_ang": 1.588, "bond_order": 0.65, "charge": -0.57, "hydrogen_bonds_accepted": 0, "angle_from_the_leaving_atom": 113}, {"atoms": "Si6–F9", "group": "F", "length_ang": 1.589, "bond_order": 0.65, "charge": -0.57, "hydrogen_bonds_accepted": 0, "angle_from_the_leaving_atom": 114}]}, {"point": "saddle 1", "what": "Between the two ends of its descents, Si6–O12 forms.", "unstable_mode_per_cm": "19i", "that_mode_mostly_changes": ["Si6–O12"], "free_energy_at_25_C_kJ_per_mol": {"ωB97M-V": -17.0, "PBE0-D3(BJ)": -14.9, "r²SCAN-D4": -18.6, "LC-ωPBE-D3(BJ)": -9.7, "ωB97M-V in C-PCM": -24.5}, "energy_without_thermal_terms_by_ωB97M-V_kJ_per_mol": -96.2, "centre": "Si6", "centre's_charge": 2.11, "centre's_neighbours": [{"atoms": "Si6–O5", "group": "O(Si), which leaves", "length_ang": 1.576, "bond_order": 0.81, "charge": -1.02, "hydrogen_bonds_accepted": 0}, {"atoms": "Si6–F7", "group": "F", "length_ang": 1.604, "bond_order": 0.63, "charge": -0.58, "hydrogen_bonds_accepted": 0, "angle_from_the_leaving_atom": 108}, {"atoms": "Si6–F8", "group": "F", "length_ang": 1.589, "bond_order": 0.65, "charge": -0.57, "hydrogen_bonds_accepted": 0, "angle_from_the_leaving_atom": 117}, {"atoms": "Si6–F9", "group": "F", "length_ang": 1.589, "bond_order": 0.65, "charge": -0.57, "hydrogen_bonds_accepted": 0, "angle_from_the_leaving_atom": 115}, {"atoms": "Si6–O12", "group": "OH₂", "length_ang": 2.784, "bond_order": 0.09, "charge": -0.81, "hydrogen_bonds_accepted": 0, "angle_from_the_leaving_atom": 81}], "other_imaginary_modes_counted_as_real_per_cm": ["32i"]}, {"point": "intermediate 1", "what": "an adduct", "molecules": "Si₂H₄O₅F₃⁻ + 4 H₂O", "free_energy_at_25_C_kJ_per_mol": {"ωB97M-V": -26.6, "PBE0-D3(BJ)": -27.8, "r²SCAN-D4": -31.7, "LC-ωPBE-D3(BJ)": -25.3, "ωB97M-V in C-PCM": -32.8}, "energy_without_thermal_terms_by_ωB97M-V_kJ_per_mol": -113.8, "centre": "Si6", "centre's_charge": 2.04, "centre's_neighbours": [{"atoms": "Si6–O5", "group": "O(Si), which leaves", "length_ang": 1.621, "bond_order": 0.73, "charge": -1.03, "hydrogen_bonds_accepted": 0}, {"atoms": "Si6–F7", "group": "F", "length_ang": 1.67, "bond_order": 0.55, "charge": -0.63, "hydrogen_bonds_accepted": 0, "angle_from_the_leaving_atom": 96}, {"atoms": "Si6–F8", "group": "F", "length_ang": 1.63, "bond_order": 0.6, "charge": -0.6, "hydrogen_bonds_accepted": 0, "angle_from_the_leaving_atom": 119}, {"atoms": "Si6–F9", "group": "F", "length_ang": 1.629, "bond_order": 0.6, "charge": -0.6, "hydrogen_bonds_accepted": 0, "angle_from_the_leaving_atom": 118}, {"atoms": "Si6–O12", "group": "OH₂", "length_ang": 1.88, "bond_order": 0.42, "charge": -0.73, "hydrogen_bonds_accepted": 0, "angle_from_the_leaving_atom": 94}]}, {"point": "saddle 2", "what": "Between the two ends of its descents, H20 moves from O14 to O10 and H26 moves from O10 to O1.", "unstable_mode_per_cm": "934i", "that_mode_mostly_changes": ["O14–H20", "O10–H20", "O1–H26", "O10–H26"], "free_energy_at_25_C_kJ_per_mol": {"ωB97M-V": -23.9, "PBE0-D3(BJ)": -32.6, "r²SCAN-D4": -38.3, "LC-ωPBE-D3(BJ)": -27.2, "ωB97M-V in C-PCM": -31.4}, "energy_without_thermal_terms_by_ωB97M-V_kJ_per_mol": -100.2, "centre": "Si6", "centre's_charge": 2.02, "centre's_neighbours": [{"atoms": "Si6–O5", "group": "O(Si), which leaves", "length_ang": 1.632, "bond_order": 0.7, "charge": -1.04, "hydrogen_bonds_accepted": 0}, {"atoms": "Si6–F7", "group": "F", "length_ang": 1.691, "bond_order": 0.53, "charge": -0.64, "hydrogen_bonds_accepted": 0, "angle_from_the_leaving_atom": 94}, {"atoms": "Si6–F8", "group": "F", "length_ang": 1.645, "bond_order": 0.58, "charge": -0.61, "hydrogen_bonds_accepted": 0, "angle_from_the_leaving_atom": 118}, {"atoms": "Si6–F9", "group": "F", "length_ang": 1.644, "bond_order": 0.58, "charge": -0.61, "hydrogen_bonds_accepted": 0, "angle_from_the_leaving_atom": 116}, {"atoms": "Si6–O14", "group": "OH₂", "length_ang": 1.789, "bond_order": 0.51, "charge": -0.81, "hydrogen_bonds_accepted": 0, "angle_from_the_leaving_atom": 96}], "other_changing_bonds": [{"atoms": "O1–H26", "length_ang": 1.307, "bond_order": 0.33}, {"atoms": "O10–H20", "length_ang": 1.211, "bond_order": 0.42}, {"atoms": "O10–H26", "length_ang": 1.126, "bond_order": 0.51}, {"atoms": "O14–H20", "length_ang": 1.205, "bond_order": 0.42}]}, {"point": "intermediate 2", "what": "an adduct", "molecules": "Si₂H₄O₅F₃⁻ + 4 H₂O", "free_energy_at_25_C_kJ_per_mol": {"ωB97M-V": -84.5, "PBE0-D3(BJ)": -80.2, "r²SCAN-D4": -82.6, "LC-ωPBE-D3(BJ)": -80.3, "ωB97M-V in C-PCM": -90.5}, "energy_without_thermal_terms_by_ωB97M-V_kJ_per_mol": -176.3, "centre": "Si6", "centre's_charge": 2.0, "centre's_neighbours": [{"atoms": "Si6–O5", "group": "O(Si), which leaves", "length_ang": 1.643, "bond_order": 0.68, "charge": -1.03, "hydrogen_bonds_accepted": 0}, {"atoms": "Si6–F7", "group": "F", "length_ang": 1.636, "bond_order": 0.6, "charge": -0.6, "hydrogen_bonds_accepted": 0, "angle_from_the_leaving_atom": 116}, {"atoms": "Si6–F8", "group": "F", "length_ang": 1.72, "bond_order": 0.48, "charge": -0.62, "hydrogen_bonds_accepted": 1, "angle_from_the_leaving_atom": 92}, {"atoms": "Si6–F9", "group": "F", "length_ang": 1.727, "bond_order": 0.48, "charge": -0.63, "hydrogen_bonds_accepted": 1, "angle_from_the_leaving_atom": 92}, {"atoms": "Si6–O11", "group": "OH", "length_ang": 1.673, "bond_order": 0.69, "charge": -0.89, "hydrogen_bonds_accepted": 1, "angle_from_the_leaving_atom": 121}]}, {"point": "saddle 3", "what": "Between the two ends of its descents, Si6–O13 forms.", "unstable_mode_per_cm": "78i", "that_mode_mostly_changes": ["Si6–O13"], "free_energy_at_25_C_kJ_per_mol": {"ωB97M-V": -51.4, "PBE0-D3(BJ)": -41.8, "r²SCAN-D4": -46.7, "LC-ωPBE-D3(BJ)": -44.2, "ωB97M-V in C-PCM": -55.6}, "energy_without_thermal_terms_by_ωB97M-V_kJ_per_mol": -138.8, "centre": "Si6", "centre's_charge": 1.99, "centre's_neighbours": [{"atoms": "Si6–O5", "group": "O(Si), which leaves", "length_ang": 1.692, "bond_order": 0.62, "charge": -1.04, "hydrogen_bonds_accepted": 0}, {"atoms": "Si6–F7", "group": "F", "length_ang": 1.697, "bond_order": 0.53, "charge": -0.64, "hydrogen_bonds_accepted": 0, "angle_from_the_leaving_atom": 168}, {"atoms": "Si6–F8", "group": "F", "length_ang": 1.653, "bond_order": 0.55, "charge": -0.59, "hydrogen_bonds_accepted": 1, "angle_from_the_leaving_atom": 98}, {"atoms": "Si6–F9", "group": "F", "length_ang": 1.683, "bond_order": 0.54, "charge": -0.6, "hydrogen_bonds_accepted": 1, "angle_from_the_leaving_atom": 90}, {"atoms": "Si6–O13", "group": "OH₂", "length_ang": 3.003, "bond_order": 0.05, "charge": -0.81, "hydrogen_bonds_accepted": 0, "angle_from_the_leaving_atom": 83}, {"atoms": "Si6–O14", "group": "OH", "length_ang": 1.695, "bond_order": 0.66, "charge": -0.88, "hydrogen_bonds_accepted": 1, "angle_from_the_leaving_atom": 89}]}, {"point": "intermediate 3", "what": "an adduct", "molecules": "Si₂H₆O₆F₃⁻ + 3 H₂O", "free_energy_at_25_C_kJ_per_mol": {"ωB97M-V": -59.3, "PBE0-D3(BJ)": -46.6, "r²SCAN-D4": -55.3, "LC-ωPBE-D3(BJ)": -52.9, "ωB97M-V in C-PCM": -65.3}, "energy_without_thermal_terms_by_ωB97M-V_kJ_per_mol": -156.8, "centre": "Si6", "centre's_charge": 1.93, "centre's_neighbours": [{"atoms": "Si6–O5", "group": "O(Si), which leaves", "length_ang": 1.711, "bond_order": 0.57, "charge": -1.05, "hydrogen_bonds_accepted": 0}, {"atoms": "Si6–F7", "group": "F", "length_ang": 1.702, "bond_order": 0.51, "charge": -0.65, "hydrogen_bonds_accepted": 0, "angle_from_the_leaving_atom": 172}, {"atoms": "Si6–F8", "group": "F", "length_ang": 1.728, "bond_order": 0.48, "charge": -0.62, "hydrogen_bonds_accepted": 1, "angle_from_the_leaving_atom": 90}, {"atoms": "Si6–F9", "group": "F", "length_ang": 1.711, "bond_order": 0.5, "charge": -0.62, "hydrogen_bonds_accepted": 1, "angle_from_the_leaving_atom": 96}, {"atoms": "Si6–O13", "group": "OH", "length_ang": 1.747, "bond_order": 0.58, "charge": -0.9, "hydrogen_bonds_accepted": 1, "angle_from_the_leaving_atom": 91}, {"atoms": "Si6–O14", "group": "OH₂", "length_ang": 1.943, "bond_order": 0.36, "charge": -0.7, "hydrogen_bonds_accepted": 0, "angle_from_the_leaving_atom": 86}]}, {"point": "saddle 4", "what": "Between the two ends of its descents, Si6–O5 breaks, H18 moves from O14 to O10 and H26 moves from O10 to O5.", "unstable_mode_per_cm": "475i", "that_mode_mostly_changes": ["O5–H26", "O10–H26"], "free_energy_at_25_C_kJ_per_mol": {"ωB97M-V": -18.7, "PBE0-D3(BJ)": -14.6, "r²SCAN-D4": -25.5, "LC-ωPBE-D3(BJ)": -17.6, "ωB97M-V in C-PCM": -25.5}, "energy_without_thermal_terms_by_ωB97M-V_kJ_per_mol": -109.2, "centre": "Si6", "centre's_charge": 1.93, "centre's_neighbours": [{"atoms": "Si6–O5", "group": "O(Si), which leaves", "length_ang": 1.898, "bond_order": 0.4, "charge": -0.94, "hydrogen_bonds_accepted": 1}, {"atoms": "Si6–F7", "group": "F", "length_ang": 1.708, "bond_order": 0.51, "charge": -0.66, "hydrogen_bonds_accepted": 0, "angle_from_the_leaving_atom": 176}, {"atoms": "Si6–F8", "group": "F", "length_ang": 1.71, "bond_order": 0.51, "charge": -0.65, "hydrogen_bonds_accepted": 0, "angle_from_the_leaving_atom": 88}, {"atoms": "Si6–F9", "group": "F", "length_ang": 1.721, "bond_order": 0.48, "charge": -0.63, "hydrogen_bonds_accepted": 1, "angle_from_the_leaving_atom": 86}, {"atoms": "Si6–O13", "group": "OH", "length_ang": 1.754, "bond_order": 0.56, "charge": -0.89, "hydrogen_bonds_accepted": 1, "angle_from_the_leaving_atom": 90}, {"atoms": "Si6–O14", "group": "OH", "length_ang": 1.765, "bond_order": 0.56, "charge": -0.91, "hydrogen_bonds_accepted": 1, "angle_from_the_leaving_atom": 90}], "other_changing_bonds": [{"atoms": "O5–H26", "length_ang": 1.262, "bond_order": 0.36}, {"atoms": "O10–H26", "length_ang": 1.158, "bond_order": 0.47}, {"atoms": "O14–H18", "length_ang": 1.689, "bond_order": 0.13}]}, {"point": "the products' complex", "molecules": "SiH₂O₂F₃⁻ + SiH₄O₄ + 3 H₂O", "free_energy_at_25_C_kJ_per_mol": {"ωB97M-V": -73.4, "PBE0-D3(BJ)": -70.8, "r²SCAN-D4": -73.8, "LC-ωPBE-D3(BJ)": -68.2, "ωB97M-V in C-PCM": -78.5}, "energy_without_thermal_terms_by_ωB97M-V_kJ_per_mol": -167.1, "centre": "Si6", "centre's_charge": 2.0, "centre's_neighbours": [{"atoms": "Si6–O5", "group": "OH(Si), which leaves", "length_ang": 4.822, "bond_order": 0, "charge": -0.95, "hydrogen_bonds_accepted": 0}, {"atoms": "Si6–F7", "group": "F", "length_ang": 1.64, "bond_order": 0.59, "charge": -0.61, "hydrogen_bonds_accepted": 0}, {"atoms": "Si6–F8", "group": "F", "length_ang": 1.728, "bond_order": 0.47, "charge": -0.62, "hydrogen_bonds_accepted": 1}, {"atoms": "Si6–F9", "group": "F", "length_ang": 1.703, "bond_order": 0.51, "charge": -0.66, "hydrogen_bonds_accepted": 0}, {"atoms": "Si6–O13", "group": "OH", "length_ang": 1.662, "bond_order": 0.7, "charge": -0.9, "hydrogen_bonds_accepted": 1}, {"atoms": "Si6–O14", "group": "OH", "length_ang": 1.677, "bond_order": 0.68, "charge": -0.89, "hydrogen_bonds_accepted": 1}]}], "barrier": {"at_25_C_kJ_per_mol": {"ωB97M-V": 65.9, "PBE0-D3(BJ)": 65.6, "r²SCAN-D4": 57.0, "LC-ωPBE-D3(BJ)": 62.7, "ωB97M-V in C-PCM": 65.1}, "range_over_the_methods_kJ_per_mol": 8.9, "that_range_as_percent_of_ωB97M-V's_barrier": 14, "by_ωB97M-V_it_runs": "from intermediate 2 to saddle 4", "its_parts_by_ωB97M-V_kJ_per_mol": {"energy_in_a_vacuum": 119.8, "the_continuum": -52.7, "zero_point_energy": -9.7, "thermal_enthalpy": -6.1, "minus_T_times_entropy": 14.5}, "the_same_rise_by_the_structures'_B3LYP-D4_kJ_per_mol": 66.2}, "rates": [{"celsius": 25, "barrier_by_ωB97M-V_kJ_per_mol": 65.9, "log10_of_the_rate_per_second_with_1_mol_per_L_of_etchant": {"ωB97M-V": 1.3, "PBE0-D3(BJ)": 1.3, "r²SCAN-D4": 2.8, "LC-ωPBE-D3(BJ)": 1.8, "ωB97M-V in C-PCM": 1.4}}, {"celsius": 80, "barrier_by_ωB97M-V_kJ_per_mol": 68.0, "log10_of_the_rate_per_second_with_1_mol_per_L_of_etchant": {"ωB97M-V": 2.8, "PBE0-D3(BJ)": 2.9, "r²SCAN-D4": 4.1, "LC-ωPBE-D3(BJ)": 3.3, "ωB97M-V in C-PCM": 2.9}}], "another_path": {"mechanism": "associative: the centre takes a new group, and the bond breaks afterwards", "points": ["the reactants' complex", "saddle 1", "intermediate 1", "saddle 2", "intermediate 2", "saddle 3", "intermediate 3", {"point": "saddle 5", "what": "Between the two ends of its descents, H18 moves from O14 to O10 and H26 moves from O10 to O5.", "unstable_mode_per_cm": "544i", "that_mode_mostly_changes": ["O5–H26", "O10–H26"], "free_energy_at_25_C_kJ_per_mol": {"ωB97M-V": -17.3, "PBE0-D3(BJ)": -12.9, "r²SCAN-D4": -24.5, "LC-ωPBE-D3(BJ)": -16.8, "ωB97M-V in C-PCM": -23.0}, "energy_without_thermal_terms_by_ωB97M-V_kJ_per_mol": -111.4, "centre": "Si6", "centre's_charge": 1.93, "centre's_neighbours": [{"atoms": "Si6–O5", "group": "O(Si), which leaves", "length_ang": 1.864, "bond_order": 0.42, "charge": -0.94, "hydrogen_bonds_accepted": 1}, {"atoms": "Si6–F7", "group": "F", "length_ang": 1.705, "bond_order": 0.51, "charge": -0.65, "hydrogen_bonds_accepted": 0, "angle_from_the_leaving_atom": 177}, {"atoms": "Si6–F8", "group": "F", "length_ang": 1.699, "bond_order": 0.51, "charge": -0.65, "hydrogen_bonds_accepted": 0, "angle_from_the_leaving_atom": 89}, {"atoms": "Si6–F9", "group": "F", "length_ang": 1.716, "bond_order": 0.49, "charge": -0.65, "hydrogen_bonds_accepted": 0, "angle_from_the_leaving_atom": 87}, {"atoms": "Si6–O13", "group": "OH", "length_ang": 1.786, "bond_order": 0.52, "charge": -0.87, "hydrogen_bonds_accepted": 2, "angle_from_the_leaving_atom": 88}, {"atoms": "Si6–O14", "group": "OH", "length_ang": 1.778, "bond_order": 0.54, "charge": -0.9, "hydrogen_bonds_accepted": 1, "angle_from_the_leaving_atom": 90}], "other_changing_bonds": [{"atoms": "O5–H26", "length_ang": 1.265, "bond_order": 0.35}, {"atoms": "O10–H26", "length_ang": 1.158, "bond_order": 0.47}, {"atoms": "O14–H18", "length_ang": 1.61, "bond_order": 0.16}]}, {"point": "intermediate 4", "what": "an adduct", "molecules": "Si₂H₆O₆F₃⁻ + 3 H₂O", "free_energy_at_25_C_kJ_per_mol": {"ωB97M-V": -39.3, "PBE0-D3(BJ)": -29.6, "r²SCAN-D4": -37.4, "LC-ωPBE-D3(BJ)": -34.6, "ωB97M-V in C-PCM": -45.6}, "energy_without_thermal_terms_by_ωB97M-V_kJ_per_mol": -132.7, "centre": "Si6", "centre's_charge": 1.95, "centre's_neighbours": [{"atoms": "Si6–O5", "group": "OH(Si), which leaves", "length_ang": 2.095, "bond_order": 0.27, "charge": -0.86, "hydrogen_bonds_accepted": 0}, {"atoms": "Si6–F7", "group": "F", "length_ang": 1.681, "bond_order": 0.53, "charge": -0.64, "hydrogen_bonds_accepted": 0, "angle_from_the_leaving_atom": 175}, {"atoms": "Si6–F8", "group": "F", "length_ang": 1.699, "bond_order": 0.52, "charge": -0.65, "hydrogen_bonds_accepted": 0, "angle_from_the_leaving_atom": 83}, {"atoms": "Si6–F9", "group": "F", "length_ang": 1.691, "bond_order": 0.52, "charge": -0.64, "hydrogen_bonds_accepted": 0, "angle_from_the_leaving_atom": 83}, {"atoms": "Si6–O13", "group": "OH", "length_ang": 1.742, "bond_order": 0.57, "charge": -0.89, "hydrogen_bonds_accepted": 1, "angle_from_the_leaving_atom": 88}, {"atoms": "Si6–O14", "group": "OH", "length_ang": 1.736, "bond_order": 0.59, "charge": -0.9, "hydrogen_bonds_accepted": 1, "angle_from_the_leaving_atom": 87}]}, {"point": "saddle 6", "what": "Between the two ends of its descents, Si6–O5 breaks.", "unstable_mode_per_cm": "46i", "that_mode_mostly_changes": ["O5–Si6"], "free_energy_at_25_C_kJ_per_mol": {"ωB97M-V": -30.5, "PBE0-D3(BJ)": -21.2, "r²SCAN-D4": -28.8, "LC-ωPBE-D3(BJ)": -23.5, "ωB97M-V in C-PCM": -35.6}, "energy_without_thermal_terms_by_ωB97M-V_kJ_per_mol": -124.2, "centre": "Si6", "centre's_charge": 1.98, "centre's_neighbours": [{"atoms": "Si6–O5", "group": "OH(Si), which leaves", "length_ang": 2.59, "bond_order": 0.11, "charge": -0.9, "hydrogen_bonds_accepted": 0}, {"atoms": "Si6–F7", "group": "F", "length_ang": 1.649, "bond_order": 0.56, "charge": -0.62, "hydrogen_bonds_accepted": 0, "angle_from_the_leaving_atom": 174}, {"atoms": "Si6–F8", "group": "F", "length_ang": 1.678, "bond_order": 0.54, "charge": -0.63, "hydrogen_bonds_accepted": 0, "angle_from_the_leaving_atom": 81}, {"atoms": "Si6–F9", "group": "F", "length_ang": 1.667, "bond_order": 0.55, "charge": -0.62, "hydrogen_bonds_accepted": 0, "angle_from_the_leaving_atom": 75}, {"atoms": "Si6–O13", "group": "OH", "length_ang": 1.749, "bond_order": 0.57, "charge": -0.86, "hydrogen_bonds_accepted": 2, "angle_from_the_leaving_atom": 85}, {"atoms": "Si6–O14", "group": "OH", "length_ang": 1.717, "bond_order": 0.63, "charge": -0.89, "hydrogen_bonds_accepted": 1, "angle_from_the_leaving_atom": 83}]}, "the products' complex"], "barrier_at_25_C_kJ_per_mol": {"ωB97M-V": 67.2, "PBE0-D3(BJ)": 67.2, "r²SCAN-D4": 58.1, "LC-ωPBE-D3(BJ)": 63.6, "ωB97M-V in C-PCM": 67.6}}, "a_third_path": {"mechanism": "associative: the centre takes a new group, and the bond breaks afterwards", "points": ["the reactants' complex", {"point": "saddle 7", "what": "Between the two ends of its descents, Si6–O12 forms and H21 moves from O12 to O4.", "unstable_mode_per_cm": "45i", "that_mode_mostly_changes": ["Si6–O12"], "free_energy_at_25_C_kJ_per_mol": {"ωB97M-V": -15.3, "PBE0-D3(BJ)": -15.8, "r²SCAN-D4": -19.4, "LC-ωPBE-D3(BJ)": -9.5, "ωB97M-V in C-PCM": -23.0}, "energy_without_thermal_terms_by_ωB97M-V_kJ_per_mol": -99.4, "centre": "Si6", "centre's_charge": 2.08, "centre's_neighbours": [{"atoms": "Si6–O5", "group": "O(Si), which leaves", "length_ang": 1.59, "bond_order": 0.8, "charge": -1.03, "hydrogen_bonds_accepted": 0}, {"atoms": "Si6–F7", "group": "F", "length_ang": 1.626, "bond_order": 0.6, "charge": -0.6, "hydrogen_bonds_accepted": 0, "angle_from_the_leaving_atom": 102}, {"atoms": "Si6–F8", "group": "F", "length_ang": 1.599, "bond_order": 0.64, "charge": -0.58, "hydrogen_bonds_accepted": 0, "angle_from_the_leaving_atom": 119}, {"atoms": "Si6–F9", "group": "F", "length_ang": 1.602, "bond_order": 0.63, "charge": -0.58, "hydrogen_bonds_accepted": 0, "angle_from_the_leaving_atom": 120}, {"atoms": "Si6–O12", "group": "OH₂", "length_ang": 2.349, "bond_order": 0.2, "charge": -0.76, "hydrogen_bonds_accepted": 0, "angle_from_the_leaving_atom": 84}]}, "intermediate 2", "saddle 3", "intermediate 3", {"point": "saddle 8", "what": "Between the two ends of its descents, H18 moves from O10 to O12 and H24 moves from O13 to O10.", "unstable_mode_per_cm": "667i", "that_mode_mostly_changes": ["O12–H18", "O10–H18"], "free_energy_at_25_C_kJ_per_mol": {"ωB97M-V": -21.6, "PBE0-D3(BJ)": -17.4, "r²SCAN-D4": -30.3, "LC-ωPBE-D3(BJ)": -22.0, "ωB97M-V in C-PCM": -23.0}, "energy_without_thermal_terms_by_ωB97M-V_kJ_per_mol": -107.7, "centre": "Si6", "centre's_charge": 1.92, "centre's_neighbours": [{"atoms": "Si6–O5", "group": "O(Si), which leaves", "length_ang": 1.799, "bond_order": 0.49, "charge": -1.01, "hydrogen_bonds_accepted": 1}, {"atoms": "Si6–F7", "group": "F", "length_ang": 1.719, "bond_order": 0.5, "charge": -0.66, "hydrogen_bonds_accepted": 0, "angle_from_the_leaving_atom": 176}, {"atoms": "Si6–F8", "group": "F", "length_ang": 1.75, "bond_order": 0.47, "charge": -0.63, "hydrogen_bonds_accepted": 1, "angle_from_the_leaving_atom": 90}, {"atoms": "Si6–F9", "group": "F", "length_ang": 1.745, "bond_order": 0.47, "charge": -0.64, "hydrogen_bonds_accepted": 0, "angle_from_the_leaving_atom": 88}, {"atoms": "Si6–O13", "group": "OH", "length_ang": 1.768, "bond_order": 0.53, "charge": -0.86, "hydrogen_bonds_accepted": 1, "angle_from_the_leaving_atom": 90}, {"atoms": "Si6–O14", "group": "OH", "length_ang": 1.758, "bond_order": 0.56, "charge": -0.9, "hydrogen_bonds_accepted": 1, "angle_from_the_leaving_atom": 92}], "other_changing_bonds": [{"atoms": "O10–H18", "length_ang": 1.178, "bond_order": 0.45}, {"atoms": "O10–H24", "length_ang": 1.059, "bond_order": 0.6}, {"atoms": "O12–H18", "length_ang": 1.246, "bond_order": 0.39}, {"atoms": "O13–H24", "length_ang": 1.433, "bond_order": 0.24}]}, {"point": "intermediate 5", "what": "an adduct", "molecules": "Si₂H₅O₆F₃²⁻ + H₃O⁺ + 2 H₂O", "free_energy_at_25_C_kJ_per_mol": {"ωB97M-V": -22.4, "PBE0-D3(BJ)": -16.1, "r²SCAN-D4": -27.6, "LC-ωPBE-D3(BJ)": -21.0, "ωB97M-V in C-PCM": -24.2}, "energy_without_thermal_terms_by_ωB97M-V_kJ_per_mol": -116.1, "centre": "Si6", "centre's_charge": 1.91, "centre's_neighbours": [{"atoms": "Si6–O5", "group": "O(Si), which leaves", "length_ang": 1.824, "bond_order": 0.47, "charge": -0.99, "hydrogen_bonds_accepted": 1}, {"atoms": "Si6–F7", "group": "F", "length_ang": 1.717, "bond_order": 0.5, "charge": -0.66, "hydrogen_bonds_accepted": 0, "angle_from_the_leaving_atom": 176}, {"atoms": "Si6–F8", "group": "F", "length_ang": 1.753, "bond_order": 0.46, "charge": -0.63, "hydrogen_bonds_accepted": 1, "angle_from_the_leaving_atom": 89}, {"atoms": "Si6–F9", "group": "F", "length_ang": 1.743, "bond_order": 0.47, "charge": -0.64, "hydrogen_bonds_accepted": 0, "angle_from_the_leaving_atom": 87}, {"atoms": "Si6–O13", "group": "OH", "length_ang": 1.749, "bond_order": 0.56, "charge": -0.9, "hydrogen_bonds_accepted": 1, "angle_from_the_leaving_atom": 90}, {"atoms": "Si6–O14", "group": "OH", "length_ang": 1.761, "bond_order": 0.56, "charge": -0.89, "hydrogen_bonds_accepted": 1, "angle_from_the_leaving_atom": 92}]}, {"point": "saddle 9", "what": "Between the two ends of its descents, H26 moves from O10 to O5.", "unstable_mode_per_cm": "508i", "that_mode_mostly_changes": ["O5–H26", "O10–H26"], "free_energy_at_25_C_kJ_per_mol": {"ωB97M-V": -28.5, "PBE0-D3(BJ)": -22.0, "r²SCAN-D4": -33.7, "LC-ωPBE-D3(BJ)": -27.1, "ωB97M-V in C-PCM": -32.4}, "energy_without_thermal_terms_by_ωB97M-V_kJ_per_mol": -115.1, "note": "By ωB97M-V, with the thermal terms, it lies under a neighbouring minimum, and so is no barrier from that side.", "centre": "Si6", "centre's_charge": 1.92, "centre's_neighbours": [{"atoms": "Si6–O5", "group": "O(Si), which leaves", "length_ang": 1.906, "bond_order": 0.4, "charge": -0.93, "hydrogen_bonds_accepted": 1}, {"atoms": "Si6–F7", "group": "F", "length_ang": 1.728, "bond_order": 0.48, "charge": -0.63, "hydrogen_bonds_accepted": 1, "angle_from_the_leaving_atom": 86}, {"atoms": "Si6–F8", "group": "F", "length_ang": 1.73, "bond_order": 0.48, "charge": -0.63, "hydrogen_bonds_accepted": 0, "angle_from_the_leaving_atom": 85}, {"atoms": "Si6–F9", "group": "F", "length_ang": 1.706, "bond_order": 0.51, "charge": -0.65, "hydrogen_bonds_accepted": 0, "angle_from_the_leaving_atom": 174}, {"atoms": "Si6–O13", "group": "OH", "length_ang": 1.738, "bond_order": 0.58, "charge": -0.9, "hydrogen_bonds_accepted": 1, "angle_from_the_leaving_atom": 91}, {"atoms": "Si6–O14", "group": "OH", "length_ang": 1.751, "bond_order": 0.57, "charge": -0.9, "hydrogen_bonds_accepted": 1, "angle_from_the_leaving_atom": 91}], "other_changing_bonds": [{"atoms": "O5–H26", "length_ang": 1.226, "bond_order": 0.39}, {"atoms": "O10–H26", "length_ang": 1.188, "bond_order": 0.44}]}, "intermediate 4", "saddle 6", "the products' complex"], "barrier_at_25_C_kJ_per_mol": {"ωB97M-V": 63.0, "PBE0-D3(BJ)": 64.1, "r²SCAN-D4": 54.9, "LC-ωPBE-D3(BJ)": 59.3, "ωB97M-V in C-PCM": 67.6}}, "net_reaction": {"about": "That bond's reaction with the neutral reagent, between separate molecules in the continuum with no explicit water, each at 1 mol/L but for water, which is pure. Against eight measured equilibria, ωB97M-V's net reactions are 28 kJ/mol (109%) too favourable for the four in which HF replaces a borate's OH, and 6 (47%) off on average for the rest.", "smiles": "O + O[Si](O)(O)O[Si](F)(F)F >> O[Si](F)(F)F + O[Si](O)(O)O", "free_energy_at_25_C_kJ_per_mol": {"ωB97M-V": -0.7, "PBE0-D3(BJ)": -0.2, "r²SCAN-D4": -0.9, "LC-ωPBE-D3(BJ)": 1.0, "CCSD(T)": 1.4, "ωB97M-V in C-PCM": 0.6}, "energy_without_thermal_terms_by_ωB97M-V_kJ_per_mol": 16.5}, "other_saddles_or_held_points": {"about": "These are the structures' own B3LYP-D4 energies, with no thermal terms, above the reactants' complex. None is on the paths above.", "list": [{"between": ["the products' complex", "intermediate 5"], "is_a_saddle": true, "energy_kJ_per_mol": 1.9, "changing_bonds_ang": ["O–Si 1.91", "O–H 1.23", "O–H 1.19"]}]}, "starts_in_the_search": 9631, "doubts": ["Some of these results are doubtful; see the notes after them."], "series": ["Si–OSi(OH)₃, with OH or F on the centre, in which what changes is the number of F groups on the centre", "SiF–OSi(OH)₃, with F or OSi(OH)₃ on the centre, in which what changes is the number of OSi(OH)₃ groups on the centre", "SiF₃ bound to another Si through O, in which what changes is the group that leaves", "SiF₃ bound to a glass's dopant through O, in which what changes is the group that leaves", "MF₃–OM(OH)₃, in which what changes is the element M", "MF₃–OSi(OH)₃, in which what changes is the element M", "SiF₃–OSi(OH)₃ with each etchant"], "structures_ang": {"the separate cluster": ["O -0.281 1.280 1.276", "Si -0.908 -0.029 0.536", "O -2.305 0.234 -0.246", "O -1.263 -1.268 1.523", "O 0.275 -0.456 -0.522", "Si 1.671 -0.263 -1.237", "F 1.926 1.240 -1.670", "F 1.758 -1.148 -2.545", "F 2.882 -0.685 -0.307", "H -0.795 1.749 1.951", "H -2.367 0.950 -0.896", "H -0.592 -1.604 2.136"], "the reactants' complex": ["O -0.517 -1.896 -1.577", "Si -0.420 -1.168 -0.109", "O -0.507 -2.399 0.961", "O 0.791 -0.158 0.082", "O -1.862 -0.304 0.057", "Si -2.696 1.002 -0.193", "F -4.069 0.676 -0.928", "F -3.110 1.741 1.150", "F -1.967 2.077 -1.109", "O 1.380 1.327 -2.037", "O 0.793 -2.029 3.312", "O 0.138 2.134 1.334", "O 2.597 -0.503 1.969", "O -0.453 -0.008 -3.548", "H -0.513 -1.287 -2.358", "H -0.065 -2.287 1.843", "H 1.106 2.229 -1.817", "H 1.190 0.788 -1.212", "H 1.533 -1.481 2.939", "H 1.213 -2.843 3.629", "H 0.393 1.294 0.865", "H 0.183 2.819 0.652", "H 1.937 -0.352 1.225", "H 2.740 0.371 2.362", "H 0.235 0.556 -3.110", "H -0.053 -0.299 -4.381"], "saddle 1": ["O -1.246 -0.854 -2.548", "Si -0.673 -0.542 -1.034", "O -0.837 -1.928 -0.166", "O 0.785 0.067 -1.101", "O -1.739 0.557 -0.358", "Si -2.740 0.992 0.778", "F -4.199 1.116 0.122", "F -2.988 -0.044 1.958", "F -2.507 2.455 1.352", "O 1.971 0.679 -3.408", "O 0.686 -1.680 2.091", "O -0.399 0.930 2.283", "O 2.682 -1.029 0.389", "O 1.243 2.200 0.405", "H -2.144 -1.207 -2.630", "H -0.362 -1.956 0.699", "H 1.453 0.252 -4.106", "H 1.501 0.436 -2.561", "H 0.868 -2.354 2.762", "H 1.532 -1.538 1.591", "H -0.021 0.027 2.319", "H 0.212 1.431 1.698", "H 3.059 -1.782 -0.090", "H 1.996 -0.637 -0.231", "H 1.068 1.442 -0.226", "H 0.799 2.966 0.011"], "intermediate 1": ["O -1.220 -0.769 -2.657", "Si -0.652 -0.583 -1.120", "O -0.687 -2.089 -0.434", "O 0.790 0.085 -1.149", "O -1.751 0.335 -0.298", "Si -2.316 0.901 1.113", "F -3.911 1.002 0.629", "F -2.712 -0.160 2.285", "F -2.265 2.512 1.353", "O 2.060 0.610 -3.428", "O 0.481 -1.477 2.076", "O -0.627 0.909 1.936", "O 2.592 -0.987 0.483", "O 1.111 2.118 0.451", "H -2.116 -1.121 -2.765", "H -0.366 -2.121 0.491", "H 1.469 0.332 -4.143", "H 1.558 0.400 -2.589", "H 0.625 -1.928 2.922", "H 1.371 -1.378 1.641", "H -0.211 0.006 2.095", "H 0.067 1.465 1.438", "H 2.964 -1.785 0.077", "H 1.958 -0.614 -0.200", "H 1.018 1.403 -0.258", "H 0.770 2.933 0.053"], "saddle 2": ["O 1.287 -0.403 -1.348", "Si -0.256 -0.375 -1.768", "O -0.811 1.140 -2.108", "O -0.451 -1.250 -3.159", "O -1.240 -1.005 -0.624", "Si -1.577 -1.935 0.674", "F -2.852 -2.748 -0.081", "F -0.800 -3.377 0.821", "F -2.661 -1.312 1.742", "O 1.926 -1.432 0.757", "O 2.390 1.935 -0.682", "O -0.593 1.338 2.302", "O -0.078 2.760 0.010", "O -0.282 -1.268 1.714", "H -0.450 1.888 1.492", "H -0.669 1.808 -1.398", "H -1.355 -1.353 -3.492", "H -0.409 -0.307 1.948", "H 2.027 1.044 -0.958", "H 0.839 -1.388 1.290", "H -1.504 1.524 2.576", "H 2.982 1.747 0.062", "H 0.888 2.602 -0.172", "H -0.198 3.722 0.022", "H 2.173 -2.361 0.631", "H 1.673 -0.997 -0.250"], "intermediate 2": ["O -0.502 -0.171 1.544", "Si 0.633 -1.134 0.840", "O 2.035 -1.154 1.677", "O 0.067 -2.663 0.852", "O 0.914 -0.613 -0.670", "Si 0.588 0.428 -1.899", "F 1.345 0.140 -3.319", "F 1.895 1.453 -1.457", "F -0.731 -0.535 -2.461", "O -3.134 -0.699 0.849", "O -0.434 1.736 -1.686", "O -0.326 2.453 0.998", "O -2.004 -2.507 -0.935", "O 3.323 1.108 0.864", "H -0.412 0.814 1.426", "H 2.604 -0.363 1.495", "H -2.234 -0.487 1.190", "H -3.597 -1.106 1.598", "H -1.585 -1.887 -1.566", "H -1.362 1.547 -1.892", "H 0.547 2.828 1.194", "H -0.352 2.365 0.017", "H -2.549 -1.923 -0.357", "H -0.698 -2.790 0.233", "H 2.833 1.287 0.033", "H 3.135 1.870 1.433"], "saddle 3": ["O -1.140 -0.897 -2.184", "Si -0.219 -1.483 -0.969", "O 1.309 -1.725 -1.554", "O -0.927 -2.903 -0.566", "O -0.155 -0.489 0.301", "Si 0.840 0.182 1.493", "F 1.955 1.064 2.420", "F 0.479 -0.879 2.708", "F 2.188 -0.544 0.795", "O -2.021 2.293 -0.239", "O -0.433 -3.476 2.061", "O -0.506 1.730 -2.382", "O 1.816 1.851 -0.806", "O -0.233 1.488 1.617", "H -0.945 0.042 -2.426", "H 2.000 -1.472 -0.918", "H -0.783 -3.195 0.369", "H -2.208 3.225 -0.051", "H -0.162 -2.599 2.396", "H 0.083 2.197 2.195", "H -0.639 2.319 -3.139", "H 2.382 1.109 -1.062", "H -1.233 -3.698 2.561", "H 1.052 1.803 -1.421", "H -1.119 2.048 -1.665", "H -1.381 2.008 0.466"], "intermediate 3": ["O -1.092 -0.960 -2.380", "Si -0.283 -1.566 -1.089", "O 1.228 -2.031 -1.579", "O -1.162 -2.868 -0.617", "O -0.143 -0.502 0.107", "Si 1.065 0.275 1.037", "F 2.078 1.182 2.058", "F 0.632 -0.676 2.412", "F 2.306 -0.844 0.671", "O -2.029 2.168 -0.274", "O -0.363 -3.188 1.997", "O -0.257 1.650 -2.274", "O 1.461 1.321 -0.305", "O -0.338 1.490 1.615", "H -0.850 -0.021 -2.562", "H 1.914 -1.775 -0.933", "H -0.971 -3.124 0.319", "H -2.291 3.100 -0.222", "H -0.035 -2.281 2.185", "H 0.007 2.300 2.022", "H 0.058 2.259 -2.958", "H 2.128 1.988 -0.094", "H -1.060 -3.345 2.652", "H 0.473 1.581 -1.587", "H -1.484 2.091 -1.097", "H -0.991 1.772 0.895"], "saddle 4": ["O -1.667 -2.739 -0.578", "Si -0.174 -2.139 -0.245", "O 0.566 -1.982 -1.690", "O 0.585 -3.246 0.701", "O -0.296 -0.696 0.511", "Si 0.900 0.204 1.678", "F 2.014 0.903 2.767", "F 0.321 -0.805 2.931", "F 2.050 -1.004 1.252", "O -2.025 0.928 0.130", "O 1.006 0.623 -2.160", "O -1.395 1.897 -2.227", "O 1.468 1.182 0.337", "O -0.346 1.406 2.024", "H -2.227 -2.995 0.170", "H 0.773 -1.051 -1.970", "H 1.348 -2.857 1.165", "H -1.570 1.446 0.861", "H 1.761 0.896 -2.703", "H -0.753 1.257 2.889", "H -0.491 1.498 -2.313", "H -1.259 2.856 -2.264", "H 1.240 0.857 -1.203", "H 1.261 2.117 0.470", "H -1.825 1.384 -0.749", "H -1.265 0.059 0.217"], "the products' complex": ["O 1.928 0.129 0.680", "Si 1.851 -1.385 0.044", "O 3.359 -2.013 -0.096", "O 1.326 -1.334 -1.500", "O 0.977 -2.370 1.004", "Si -2.002 0.487 -1.490", "F -3.132 1.517 -2.083", "F -1.760 1.574 -0.169", "F -2.298 -0.583 -2.781", "O -1.291 -1.364 1.994", "O 1.471 2.331 -0.967", "O -0.161 1.182 1.996", "O -0.430 0.671 -1.998", "O -2.487 -0.675 -0.381", "H 1.186 0.471 1.247", "H 3.818 -2.277 0.715", "H 0.666 -0.637 -1.746", "H -0.943 -0.499 2.292", "H 1.203 3.040 -0.362", "H -2.757 -1.507 -0.797", "H -0.744 1.452 1.253", "H -0.029 1.972 2.542", "H 1.793 1.611 -0.380", "H 0.117 1.373 -1.569", "H -1.778 -1.130 1.167", "H 0.115 -2.035 1.385"], "saddle 5": ["O 1.480 -1.680 -1.074", "Si -0.038 -1.959 -0.528", "O -0.199 -3.511 -0.027", "O -1.171 -1.840 -1.700", "O -0.372 -0.841 0.626", "Si 0.758 -0.005 1.851", "F 1.849 0.695 2.958", "F -0.308 -0.466 3.090", "F 1.569 -1.511 1.999", "O -2.254 0.642 0.502", "O 0.849 1.806 -1.659", "O -1.637 0.861 -2.082", "O 1.802 0.451 0.476", "O -0.184 1.496 1.697", "H 1.857 -0.886 -0.608", "H 0.445 -3.836 0.619", "H -1.391 -0.921 -1.985", "H -1.612 1.267 0.990", "H 1.212 1.346 -0.853", "H 0.281 2.141 1.147", "H -2.064 1.286 -2.840", "H -0.731 1.271 -1.994", "H 0.864 2.749 -1.440", "H 2.678 0.739 0.766", "H -2.224 0.905 -0.459", "H -1.457 -0.198 0.527"], "intermediate 4": ["O -1.670 -3.028 0.446", "Si -0.692 -1.938 -0.290", "O -1.484 -1.591 -1.666", "O 0.804 -2.542 -0.489", "O -0.492 -0.546 0.590", "Si 1.010 -0.065 1.970", "F 2.110 0.285 3.192", "F -0.296 0.557 2.862", "F 0.671 -1.609 2.568", "O -2.181 1.371 0.010", "O 1.353 1.495 -1.559", "O -1.101 0.954 -2.472", "O 2.161 -0.805 0.893", "O 1.169 1.438 1.115", "H -1.313 -3.495 1.216", "H -1.338 -0.697 -2.071", "H 1.483 -1.966 -0.020", "H -1.922 2.227 0.384", "H 1.272 1.516 -0.565", "H 0.613 2.141 1.477", "H -1.263 1.286 -3.367", "H -0.166 1.208 -2.232", "H 1.753 2.343 -1.803", "H 2.595 -0.166 0.310", "H -1.934 1.417 -0.944", "H -1.142 0.211 0.444"], "saddle 6": ["O 2.745 -0.466 -0.182", "Si 2.040 0.870 -0.801", "O 2.875 1.131 -2.190", "O 2.162 2.206 0.134", "O 0.434 0.622 -1.002", "Si -1.401 1.427 0.640", "F -2.671 1.951 1.551", "F -1.171 2.860 -0.202", "F -2.228 0.845 -0.685", "O -0.372 -1.675 -2.089", "O -2.307 -2.262 -0.255", "O 0.914 -1.826 1.238", "O -1.353 -0.216 1.238", "O -0.051 1.881 1.599", "H 2.145 -1.018 0.390", "H 2.730 1.969 -2.654", "H 0.238 1.196 2.219", "H -1.102 -1.965 -1.483", "H -2.031 -1.521 0.344", "H 1.390 2.273 0.757", "H 1.120 -1.914 2.181", "H 0.119 -1.241 1.205", "H -2.103 -3.072 0.235", "H -1.458 -0.279 2.200", "H -0.792 -1.551 -2.953", "H 0.127 -0.224 -1.434"], "saddle 7": ["O -0.514 -1.870 -1.656", "Si -0.342 -1.200 -0.168", "O -0.401 -2.480 0.848", "O 0.911 -0.230 0.007", "O -1.731 -0.296 0.103", "Si -2.457 1.119 0.111", "F -3.956 0.735 -0.386", "F -2.860 1.777 1.511", "F -2.118 2.194 -1.027", "O 1.593 1.211 -2.122", "O 0.699 -2.067 3.299", "O -0.369 1.888 0.864", "O 2.444 -0.329 2.151", "O -0.427 0.084 -3.565", "H -0.512 -1.233 -2.415", "H -0.029 -2.365 1.760", "H 1.419 2.133 -1.880", "H 1.377 0.682 -1.298", "H 1.403 -1.435 2.997", "H 1.177 -2.844 3.626", "H 0.258 1.165 0.554", "H -0.087 2.697 0.411", "H 1.885 -0.267 1.317", "H 2.414 0.556 2.542", "H 0.329 0.575 -3.150", "H -0.102 -0.200 -4.432"], "saddle 8": ["O 2.166 1.042 2.264", "Si 0.647 1.401 1.755", "O -0.356 1.473 3.061", "O 0.875 2.881 1.071", "O 0.077 0.299 0.715", "Si -1.583 0.236 0.026", "F -3.178 0.300 -0.612", "F -2.250 0.114 1.640", "F -1.654 1.969 0.214", "O 1.443 0.264 -2.369", "O 0.268 -3.156 -1.053", "O 1.915 -1.154 -0.478", "O -0.918 0.396 -1.604", "O -1.551 -1.519 -0.079", "H 2.281 0.268 2.834", "H -1.212 1.042 2.862", "H 0.104 3.150 0.544", "H 1.792 -0.435 -1.487", "H -0.468 -2.550 -0.731", "H -1.916 -1.923 0.720", "H 1.439 -2.001 -0.724", "H 1.244 -0.674 0.099", "H 0.121 -3.257 -2.006", "H 0.428 0.389 -2.095", "H 1.879 1.127 -2.277", "H -1.594 0.320 -2.290"], "intermediate 5": ["O 2.169 0.996 2.276", "Si 0.658 1.366 1.754", "O -0.357 1.463 3.044", "O 0.906 2.826 1.040", "O 0.087 0.246 0.721", "Si -1.596 0.197 0.020", "F -3.196 0.274 -0.597", "F -2.246 0.122 1.646", "F -1.625 1.931 0.186", "O 1.528 0.424 -2.506", "O 0.278 -3.075 -1.019", "O 1.822 -1.126 -0.483", "O -0.920 0.294 -1.591", "O -1.590 -1.564 -0.023", "H 2.269 0.241 2.874", "H -1.216 1.037 2.841", "H 0.142 3.096 0.502", "H 1.888 -0.551 -1.326", "H -0.504 -2.528 -0.678", "H -1.910 -1.939 0.809", "H 1.309 -1.978 -0.761", "H 1.119 -0.591 0.077", "H 0.124 -3.196 -1.969", "H 0.569 0.478 -2.204", "H 1.900 1.308 -2.366", "H -1.608 0.247 -2.268"], "saddle 9": ["O -2.708 1.855 0.413", "Si -1.897 0.662 1.197", "O -2.947 -0.585 1.339", "O -1.481 1.071 2.726", "O -0.546 0.209 0.388", "Si 1.055 1.236 0.266", "F 1.117 1.135 1.990", "F 0.018 2.611 0.431", "F 2.413 2.268 0.284", "O -0.589 -1.887 -0.808", "O 1.407 -2.746 0.712", "O 0.456 -0.845 -2.976", "O 2.001 -0.218 0.167", "O 0.904 1.295 -1.478", "H -2.131 2.583 0.126", "H -3.509 -0.813 0.583", "H -0.511 1.183 2.809", "H -0.178 -1.649 -1.697", "H 1.674 -1.785 0.636", "H 0.419 2.072 -1.785", "H 0.667 -0.010 -2.462", "H 1.313 -1.198 -3.261", "H 1.125 -2.867 1.631", "H 2.410 -0.321 -0.702", "H 0.100 -2.406 -0.302", "H -0.584 -0.850 -0.228"]}, "notes_on_the_results": {"doubts": ["For saddle 1: the surface is so flat that the vibrations don't confirm it as a saddle."]}, "run_times": ["search by a learned potential (OrbMol-v2) plus a model of solvation (26 atoms): 754 s on 32 vCPUs (AMD EPYC).", "convergence of saddles, with the descents to their ends, by B3LYP-D4 in C-PCM water, in PySCF, 10 runs (26 atoms): 361 to 910 s each on 8 vCPUs (AMD EPYC, Intel Xeon).", "relaxation of the lowest candidates by B3LYP-D4 in C-PCM water, in PySCF, 8 runs (26 atoms): 39 to 501 s each on 8 vCPUs (AMD EPYC, Intel Xeon).", "vibrations by B3LYP-D4 in C-PCM water, in PySCF, 16 runs (26 atoms): 461 to 1,061 s each on 32 vCPUs (AMD EPYC, Intel Xeon).", "def2-TZVPD single points in PySCF, in four functionals in SMD water, and in ωB97M-V also in C-PCM and a vacuum, 16 runs (26 atoms): 522 to 1,452 s each on 8 vCPUs (AMD EPYC, Intel Xeon).", "search by a learned potential (OrbMol-v2) plus a model of solvation, 2 runs (12 to 14 atoms): 83 to 384 s each on 16 vCPUs (AMD EPYC, Intel Xeon).", "relaxation of the lowest candidates by B3LYP-D4 in C-PCM water, in PySCF, 5 runs (3 to 14 atoms): 16 to 435 s each on 4 vCPUs (AMD EPYC).", "vibrations by B3LYP-D4 in C-PCM water, in PySCF (12 atoms): 113 s on 16 vCPUs (AMD EPYC).", "search by a learned potential (OrbMol-v2) plus a model of solvation, with no result as it stopped with an error: 64 s on 16 vCPUs (AMD EPYC).", "vibrations by B3LYP-D4 in C-PCM water, in PySCF, 4 runs (3 to 14 atoms): 7 to 258 s each on 4 vCPUs (AMD EPYC, Intel Xeon).", "search by a learned potential (OrbMol-v2) plus a model of solvation, 3 runs (3 to 9 atoms): 10 to 208 s each on 4 vCPUs (AMD EPYC).", "def2-TZVPD single points in PySCF, in four functionals in SMD water, and in ωB97M-V also in C-PCM and a vacuum, 5 runs (3 to 14 atoms): 18 to 238 s each on 4 vCPUs (AMD EPYC, Intel Xeon)."]}